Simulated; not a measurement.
{"formula": "K2TcI6", "space_group": "P2_1/c", "property": "band gap and magnetic moments under pressure", "method": {"name": "r²SCAN+rVV10, from cells of slightly less and more volume with the shape and atoms relaxed, at 0 K", "program": "dft", "known_error": "In our tests of r²SCAN on nine mostly stiff crystals without moments, the gap's dE/d ln V was on average 1.0 eV from the measured one and its dE/dP 7 meV per GPa, though a soft crystal's error per GPa can be many times that, and those tests say nothing of a magnet's slopes."}, "notes": ["The slopes leave out spin–orbit coupling, which can change them.", "The remaining notes are on the crystal's structure and ground state.", "Without a U, the gap in r²SCAN+rVV10 of a compound with moments on an open d shell can be several times too narrow.", "With spin–orbit coupling a gap in r²SCAN+rVV10 is usually too narrow, so it needn't be nearer the real one than the gap without.", "r²SCAN+rVV10 can choose the wrong magnetic order, or give one to a crystal that really has none."], "caution": "The crystal's structure or ground state is in some doubt; see the notes after the results.", "structure": {"cell": {"a": 7.715, "b": 7.965, "c": 13.52, "beta": 124.19}, "sites": [["K", "4e", 0.2777, 0.0705, 0.7508], ["Tc", "2a", 0, 0, 0], ["I", "4e", 0.1696, 0.501, 0.7408], ["I", "4e", 0.2216, 0.7128, 0.0288], ["I", "4e", 0.3259, 0.1943, 0.0361]], "relaxed_in": "r²SCAN+rVV10", "starting_structure": "a measured one from the Crystallography Open Database"}, "values": {"gap_slope_with_pressure_meV_per_GPa": -84.8, "gap_slope_with_log_volume_eV": 1.22, "least_direct_gap_slope_with_log_volume_eV": 1.01, "log_moment_slope_with_log_volume": 0.16, "hydrostatic_bulk_modulus_GPa": 14.4}, "ground_state": {"method": "r²SCAN+rVV10", "program": "dft", "energy_above_hull_meV_per_atom": 0, "band_gap_eV": 1.35, "band_gap_with_spin_orbit_eV": 1.07, "magnetic_order": "antiferromagnetic"}, "notes_on_the_results": {"notes": ["With 2% less and more volume (steps of 0.02 in ln V), and the shape and atoms relaxed, in the same magnetic order, the pressure changes by +0.31 and −0.27 GPa, which is a bulk modulus of 14.4 GPa. Each 1% of volume changes a by 0.40%, b by 0.44% and c by 0.27%, and the angles too.", "The r²SCAN+rVV10 gap changes by −25 meV when squeezed and by +24 meV when stretched, so dE/d ln V is 1.22 eV and dE/dP is −84.8 meV per GPa.", "The least direct gap changes by −19 meV when squeezed and by +21 meV when stretched, so its dE/d ln V is 1.01 eV and its dE/dP is −69.7 meV per GPa.", "The integral of the spin density's size, which is 0.38 μB per atom, changes by −0.33% when squeezed and by +0.31% when stretched, so d ln m/d ln V is 0.16.", "The remaining notes are on the crystal's structure and ground state.", "An estimate puts this formula's other structure higher. It rests on a stored DFT result in the DFT code's r²SCAN, shifted by a fit to the scale of the DFT code's r²SCAN+rVV10. Only the shift depends on a structure that a learned potential relaxed.", "The ground state's band edges weren't searched for again with spin–orbit coupling, so its gap with that may be too wide."]}, "run_times": {"this_property": ["r²SCAN+rVV10 relaxation in a fixed cell, 9 runs (18 atoms, 60 k-points, spin-polarised): from 46 s (1 step) to 1.7 min (3 steps) on 16 vCPUs (AMD EPYC), summing to 12 min.", "r²SCAN+rVV10 single point with band energies, 3 runs (18 atoms, 60 k-points, bands at 68 k-points, spin-polarised): 57 to 65 s each on 16 vCPUs (AMD EPYC), summing to 3.1 min.", "Together these used 4.0 vCPU-hours."]}}